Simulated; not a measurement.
{"material": "amorphous SiO₂/largely crystalline HfO₂ with an oxide layer of 50% Mg and 50% Zr", "family": "dipole layers between amorphous silica and largely crystalline hafnia", "design": {"dopant": "Zr", "codopant": "Mg", "share": 50}, "added_cations_1e14_per_cm2": {"Mg": 3.63, "Zr": 3.63}, "method": "Learned potentials made this structure. NEP89 quenched the two films, and PET-MAD relaxed them, and then, with every mass set to 25 u, melted the middle of the stack at 5000 K, held it at 3200 K for 4.5 ps, cooled it to 1400 K in 9 ps and then to 100 K, and relaxed it. r²SCAN at 500 eV (PAW, Γ point, dipole correction) then relaxed it for up to 12 steps, towards 0.12 eV/Å. Atoms tagged 0 stayed where the potentials put them, and those tagged 2 moved as one body. The undoped stacks' and crystalline oxides' values were calculated beforehand in the DFT code, with the same PAW files. A threshold shift is the vacuum step of a blank, which is the same stack with a layer of HfO₂, less this stack's.", "check_against_measurements": "This method missed its check: for six elements, differences between mean shifts were 0.32 V off, where 0.25 was allowed and predicting no change gives 0.44. That supports a large change's direction, and not its size. The other quantities are unchecked. No measured shift was compared for Zr.", "limits": "There is no silicon channel, gate metal or fixed charge, and the layer was put at the interface by hand. The potentials have no explicit long-range electrostatics. PET-MAD's energies favour large dipoles more than r²SCAN's do, so it probably exaggerates differences between layers. The slab's free faces can set its gap. The melt's height is fixed by an assumed volume for each oxide, which the added thickness mostly repeats.", "note": "This is one small glass. Its step scatters from glass to glass by 0.6 to 1.2 V, depending on the layer, so only the mean of many is a prediction. A state's shares are as the DFT code divides it among the atoms, and another division would give other shares.", "zero_of_the_shifts": "The blank only adds HfO₂ to HfO₂, which should shift nothing, yet its vacuum step lies 0.26 ± 0.05 V from that of the stack with no layer, for an unknown cause. So the zero of these shifts is unsure by about that much, and those from the blank were mostly more negative than the measured ones. This layer's mean shift is negative from the blank and positive from the stack with no layer, so the calculation doesn't show which way it moves a threshold.", "threshold_shift_of_all_cells_V": {"mean": -0.186, "standard_error": 0.068, "cells": 127, "mean_from_the_stack_with_no_layer": 0.075}, "r2SCAN": {"vacuum_step_hafnia_less_silica_eV": -1.746, "slab_gap_eV": 4.512, "highest_filled_state_shares": {"Si": 0.0, "O": 0.95, "Hf": 0.03, "Mg": 0.01, "Zr": 0.0}, "lowest_empty_state_shares": {"Si": 0.0, "O": 0.4, "Hf": 0.57, "Mg": 0.01, "Zr": 0.01}, "threshold_shift_V": 0.14, "largest_force_left_eV_per_angstrom": 0.075, "dopants": {"Mg": {"effective_coordination_number": 4.11, "oxygen_bond_angstrom": 2.0, "share_of_its_oxygens_on_Si": 0.31, "share_of_its_oxygens_on_Hf": 0.75}, "Zr": {"effective_coordination_number": 5.15, "oxygen_bond_angstrom": 2.068, "share_of_its_oxygens_on_Si": 0.65, "share_of_its_oxygens_on_Hf": 0.29}}, "Si_O_Si_bridges": 40, "oxygens_on_one_Si": 16, "O_O_bonds": 0}, "structure_from_the_learned_potentials": {"cell_angstrom": [10.5, 10.5, 29.0], "elements": "Si Si O O Si O O Si O Si Si Si O O O O Si Si O O O O Si O O O O O Si O Si O O O O O Si O Si O Si O O O O O O O O O Si O Si Si Si Si O Si O O O O O Si Si O O O O O O Si O Hf O Hf O O O O O O O O O Hf O Hf Hf O O O O O O Hf Hf O Hf Hf O O O O O O Hf Hf O Hf Hf Hf O O Hf O Hf O O Hf O Hf O O Hf Hf O Hf O O O O O O Hf O O O O Hf O Hf O O Mg Mg O Mg O O Zr O Mg O O Zr O Zr O O O O Zr O", "tags": "01100001000110100010110101011010010101101011100000010111000111101101010122212111112121121221121211112112222111212221222222221211222111221122111111111111111111111111", "positions_angstrom": [[4.136, 7.156, 6.468], [7.501, 1.68, 12.431], [6.13, 4.024, 10.394], [8.192, 3.64, 8.786], [0.783, 10.255, 6.12], [3.46, 0.611, 9.152], [5.888, 6.121, 8.686], [4.154, 6.531, 11.857], [10.328, 5.417, 8.064], [1.398, 2.364, 6.613], [1.23, 7.497, 6.039], [8.296, 9.522, 12.88], [9.048, 9.677, 11.438], [1.045, 3.868, 6.189], [1.265, 1.692, 10.392], [9.166, 0.664, 8.985], [3.33, 0.616, 7.544], [4.938, 7.411, 9.083], [5.155, 6.533, 13.102], [4.761, 0.127, 7.005], [10.177, 5.171, 15.189], [4.738, 7.346, 20.111], [5.347, 4.935, 7.664], [3.286, 0.462, 11.755], [4.253, 4.158, 8.573], [7.139, 0.154, 12.796], [7.31, 9.97, 7.221], [1.211, 6.281, 10.084], [10.164, 8.873, 10.597], [4.71, 5.647, 6.348], [7.655, 3.501, 10.299], [0.608, 2.029, 7.994], [0.932, 1.259, 5.484], [0.625, 9.908, 9.765], [3.703, 7.352, 8.026], [3.923, 5.092, 11.163], [5.804, 9.42, 7.289], [3.753, 2.679, 10.659], [4.455, 9.432, 15.405], [8.168, 1.87, 6.839], [0.279, 0.96, 9.264], [9.794, 10.191, 6.716], [7.512, 1.963, 10.836], [1.424, 10.126, 13.297], [0.379, 8.002, 11.766], [0.265, 6.257, 5.595], [1.03, 7.616, 7.668], [5.348, 8.243, 6.221], [2.071, 10.156, 7.138], [5.714, 8.797, 8.792], [7.937, 3.423, 7.212], [8.719, 4.264, 11.247], [8.584, 0.428, 7.463], [2.894, 1.347, 10.483], [4.533, 3.981, 10.183], [1.212, 6.622, 11.689], [6.418, 3.913, 7.036], [10.377, 4.962, 6.502], [2.784, 7.264, 5.611], [4.585, 7.505, 10.64], [9.049, 2.026, 12.934], [4.304, 9.001, 18.126], [0.244, 7.536, 16.243], [0.256, 6.779, 8.833], [2.966, 0.143, 13.298], [9.261, 9.94, 14.163], [2.973, 2.084, 6.915], [9.641, 7.769, 9.492], [0.846, 8.879, 5.268], [2.66, 6.939, 12.345], [8.918, 4.305, 6.257], [9.647, 6.304, 16.23], [3.489, 0.364, 23.668], [10.108, 7.362, 22.204], [5.975, 2.112, 21.904], [8.965, 5.579, 19.521], [5.972, 5.611, 21.911], [6.122, 5.498, 15.734], [7.575, 4.135, 19.259], [9.936, 3.909, 20.164], [1.522, 9.233, 18.161], [4.836, 0.337, 16.223], [0.723, 9.11, 21.912], [1.915, 3.579, 16.119], [0.721, 5.613, 21.917], [2.119, 7.644, 16.903], [7.774, 5.122, 13.793], [2.196, 2.113, 23.296], [5.502, 0.37, 18.221], [8.737, 3.861, 23.673], [8.698, 2.117, 21.708], [9.41, 9.583, 17.738], [9.594, 0.359, 19.96], [3.451, 2.119, 21.712], [6.965, 1.654, 18.705], [10.108, 3.862, 22.201], [3.047, 2.17, 19.561], [0.166, 1.1, 15.973], [10.344, 3.186, 16.296], [8.63, 2.379, 19.596], [5.973, 9.111, 21.909], [2.952, 9.02, 15.821], [2.181, 3.943, 19.324], [3.449, 9.11, 21.715], [3.486, 3.862, 23.67], [8.695, 5.611, 21.716], [2.194, 5.611, 23.301], [2.949, 9.2, 19.621], [6.772, 9.361, 18.749], [8.644, 8.948, 19.465], [2.194, 9.11, 23.299], [0.472, 0.437, 18.264], [8.737, 0.364, 23.663], [8.736, 7.362, 23.674], [7.444, 9.11, 23.297], [2.447, 7.075, 18.88], [10.112, 0.362, 22.195], [6.296, 3.861, 23.722], [3.446, 5.611, 21.714], [7.445, 2.113, 23.293], [3.486, 7.361, 23.669], [4.861, 0.362, 22.198], [6.298, 0.364, 23.722], [1.046, 3.86, 23.728], [3.388, 5.444, 19.631], [7.443, 5.61, 23.299], [7.56, 7.039, 19.027], [3.288, 2.095, 16.154], [1.048, 0.363, 23.722], [1.046, 7.364, 23.732], [6.295, 7.362, 23.725], [2.171, 1.466, 17.748], [4.449, 0.337, 19.964], [1.843, 0.449, 19.96], [4.858, 3.862, 22.197], [8.698, 9.108, 21.714], [4.474, 2.246, 18.046], [4.802, 5.597, 18.104], [0.724, 2.114, 21.909], [4.858, 7.36, 22.198], [4.777, 3.335, 15.655], [5.71, 7.492, 18.413], [9.88, 7.41, 20.053], [4.625, 3.793, 20.149], [9.342, 8.976, 15.886], [4.29, 5.151, 16.235], [9.686, 5.416, 17.6], [5.861, 3.536, 18.679], [7.713, 8.084, 13.168], [2.755, 1.419, 14.322], [6.657, 6.908, 14.392], [8.383, 3.103, 15.756], [1.592, 4.956, 14.6], [0.623, 5.443, 12.666], [5.595, 8.29, 15.683], [6.706, 3.701, 14.928], [6.508, 2.649, 13.244], [0.188, 1.022, 13.991], [9.949, 2.301, 18.1], [4.244, 9.777, 13.818], [2.725, 6.134, 15.75], [0.392, 3.088, 14.134], [9.45, 4.241, 13.091], [8.351, 7.194, 15.837]]}, "structure_after_r2SCAN": {"cell_angstrom": [10.5, 10.5, 29.0], "elements": "Si Si O O Si O O Si O Si Si Si O O O O Si Si O O O O Si O O O O O Si O Si O O O O O Si O Si O Si O O O O O O O O O Si O Si Si Si Si O Si O O O O O Si Si O O O O O O Si O Hf O Hf O O O O O O O O O Hf O Hf Hf O O O O O O Hf Hf O Hf Hf O O O O O O Hf Hf O Hf Hf Hf O O Hf O Hf O O Hf O Hf O O Hf Hf O Hf O O O O O O Hf O O O O Hf O Hf O O Mg Mg O Mg O O Zr O Mg O O Zr O Zr O O O O Zr O", "tags": "01100001000110100010110101011010010101101011100000010111000111101101010122212111112121121221121211112112222111212221222222221211222111221122111111111111111111111111", "positions_angstrom": [[4.136, 7.156, 6.468], [7.34, 1.673, 12.361], [6.092, 4.094, 10.405], [8.192, 3.64, 8.786], [0.783, 10.255, 6.12], [3.46, 0.611, 9.152], [5.888, 6.121, 8.686], [4.031, 6.529, 11.826], [10.328, 5.417, 8.064], [1.398, 2.364, 6.613], [1.23, 7.497, 6.039], [8.131, 9.506, 12.786], [8.917, 9.642, 11.363], [1.045, 3.868, 6.189], [1.262, 1.709, 10.368], [9.166, 0.664, 8.985], [3.33, 0.616, 7.544], [4.938, 7.411, 9.083], [4.974, 6.505, 13.114], [4.761, 0.127, 7.005], [9.967, 5.206, 15.139], [4.376, 7.427, 20.011], [5.347, 4.935, 7.664], [3.218, 0.454, 11.739], [4.253, 4.158, 8.573], [6.977, 0.14, 12.684], [7.31, 9.97, 7.221], [1.171, 6.277, 10.094], [10.088, 8.87, 10.57], [4.71, 5.647, 6.348], [7.593, 3.513, 10.273], [0.608, 2.029, 7.994], [0.932, 1.259, 5.484], [0.592, 9.913, 9.795], [3.703, 7.352, 8.026], [3.823, 5.087, 11.137], [5.804, 9.42, 7.289], [3.776, 2.66, 10.669], [4.216, 9.452, 15.39], [8.168, 1.87, 6.839], [0.272, 0.963, 9.262], [9.794, 10.191, 6.716], [7.388, 1.972, 10.769], [1.25, 10.139, 13.18], [0.249, 7.987, 11.763], [0.265, 6.257, 5.595], [1.03, 7.616, 7.668], [5.348, 8.243, 6.221], [2.071, 10.156, 7.138], [5.714, 8.797, 8.792], [7.937, 3.423, 7.212], [8.634, 4.272, 11.241], [8.584, 0.428, 7.463], [2.883, 1.355, 10.47], [4.5, 3.99, 10.183], [1.095, 6.619, 11.69], [6.418, 3.913, 7.036], [10.377, 4.962, 6.502], [2.784, 7.264, 5.611], [4.539, 7.494, 10.633], [8.876, 2.018, 12.882], [3.942, 9.078, 18.04], [0.002, 7.584, 16.162], [0.256, 6.779, 8.833], [2.799, 0.127, 13.251], [9.09, 9.94, 14.067], [2.973, 2.084, 6.915], [9.615, 7.766, 9.448], [0.846, 8.879, 5.268], [2.547, 6.945, 12.325], [8.918, 4.305, 6.257], [9.416, 6.351, 16.16], [3.059, 0.456, 23.574], [9.678, 7.454, 22.111], [5.545, 2.204, 21.811], [8.595, 5.668, 19.416], [5.542, 5.704, 21.818], [5.94, 5.511, 15.71], [7.222, 4.216, 19.128], [9.55, 3.996, 20.073], [1.214, 9.33, 18.022], [4.593, 0.375, 16.172], [0.293, 9.202, 21.819], [1.699, 3.644, 16.028], [0.291, 5.705, 21.824], [1.865, 7.72, 16.821], [7.556, 5.154, 13.735], [1.766, 2.205, 23.203], [5.171, 0.454, 18.176], [8.307, 3.953, 23.58], [8.268, 2.21, 21.615], [9.075, 9.638, 17.662], [9.216, 0.441, 19.879], [3.021, 2.211, 21.619], [6.623, 1.741, 18.611], [9.678, 3.954, 22.108], [2.678, 2.262, 19.463], [-0.092, 1.111, 15.9], [10.136, 3.207, 16.226], [8.285, 2.46, 19.49], [5.543, 9.203, 21.816], [2.678, 9.094, 15.721], [1.818, 4.036, 19.211], [3.019, 9.202, 21.622], [3.056, 3.954, 23.577], [8.265, 5.703, 21.623], [1.764, 5.703, 23.208], [2.587, 9.287, 19.526], [6.399, 9.44, 18.719], [8.275, 9.031, 19.378], [1.764, 9.202, 23.206], [0.135, 0.5, 18.188], [8.307, 0.457, 23.57], [8.306, 7.454, 23.581], [7.013, 9.202, 23.204], [2.08, 7.167, 18.816], [9.681, 0.454, 22.102], [5.866, 3.953, 23.629], [3.016, 5.703, 21.621], [7.015, 2.205, 23.2], [3.056, 7.453, 23.576], [4.431, 0.455, 22.105], [5.868, 0.456, 23.629], [0.616, 3.952, 23.635], [3.026, 5.534, 19.531], [7.013, 5.703, 23.206], [7.211, 7.125, 18.889], [3.038, 2.155, 16.085], [0.618, 0.455, 23.629], [0.616, 7.456, 23.639], [5.865, 7.454, 23.632], [1.839, 1.555, 17.658], [4.066, 0.424, 19.888], [1.462, 0.534, 19.868], [4.428, 3.954, 22.104], [8.267, 9.2, 21.621], [4.135, 2.318, 17.97], [4.458, 5.682, 18.01], [0.293, 2.206, 21.816], [4.428, 7.452, 22.105], [4.549, 3.374, 15.582], [5.362, 7.58, 18.301], [9.496, 7.495, 19.978], [4.252, 3.882, 20.049], [9.105, 9.028, 15.812], [4.071, 5.225, 16.12], [9.402, 5.494, 17.54], [5.495, 3.647, 18.568], [7.514, 8.084, 13.1], [2.54, 1.405, 14.27], [6.474, 6.931, 14.37], [8.209, 3.149, 15.591], [1.39, 5.021, 14.536], [0.481, 5.449, 12.657], [5.32, 8.282, 15.743], [6.488, 3.724, 14.838], [6.333, 2.634, 13.171], [0.018, 1.03, 13.915], [9.622, 2.36, 18.008], [4.081, 9.771, 13.793], [2.486, 6.204, 15.697], [0.208, 3.094, 14.083], [9.271, 4.255, 13.096], [8.124, 7.241, 15.765]]}, "run_times": ["melt and quench of 2 cells with the learned potential PET-MAD, 64 runs (164 atoms): 2,145 to 4,724 s each on 4 vCPUs (AMD EPYC, Intel Xeon).", "r²SCAN relaxation, 127 runs (164 atoms): 98 to 1,416 s each on 16 vCPUs (AMD EPYC, Intel Xeon).", "HSE06 single point, 4 runs (164 atoms): 370 to 740 s each on 16 vCPUs (AMD EPYC, Intel Xeon)."]}